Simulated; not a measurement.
{"formula": "Ba2Bi2Se5", "space_group": "P-3m1", "property": "effective masses", "method": {"name": "r²SCAN+rVV10 without spin–orbit coupling or phonons, as the bare bands' conductivity masses, averaged over each edge's carriers at 300 K", "program": "The DFT code and BoltzTraP2 26.3.1"}, "notes": ["A carrier's mass is the harmonic mean over directions.", "The distance to the next band is the least at one k-point, among the states within 0.1 eV of the edge.", "Spin–orbit coupling on its heavy atoms can change the masses markedly.", "Values are capped at 50 mₑ. A heavier mass is only rough, and the interpolation's noise can make it far too light.", "The remaining notes are on the crystal's structure and ground state.", "The ground state's two gaps alone don't show whether spin–orbit coupling has inverted the bands.", "Without spin–orbit coupling, the gap in r²SCAN+rVV10 of a compound of Pb, Bi or Po can be far wider than the real one, as it is in PbTe and Bi₂Te₃.", "With spin–orbit coupling a gap in r²SCAN+rVV10 is usually too narrow, unless the bands are inverted, so it needn't be nearer the real one than the gap without."], "caution": "Some of these results are doubtful; see the notes after them.", "values": {"electron_mass_mₑ": 0.34, "electron_masses_by_direction_mₑ": {"in the ab plane": 0.25, "along c": 1.1}, "electron_density_of_states_mass_mₑ": 0.38, "effective_density_of_conduction_states_at_300_K_per_cm3": 5.8e+18, "conduction_bottom_at": "Γ", "distance_to_the_next_conduction_band_eV": 0.03, "hole_mass_mₑ": 0.73, "hole_masses_by_direction_mₑ": {"in the ab plane": 0.49, "along c": "over 50"}, "hole_density_of_states_mass_mₑ": 0.99, "effective_density_of_valence_states_at_300_K_per_cm3": 2.5e+19, "valence_top_at": "Γ", "distance_to_the_next_valence_band_eV": 0.93}, "structure": {"cell": {"a": 4.377, "c": 17.277}, "sites": [["Ba", "2d", "1/3", "2/3", 0.1169], ["Bi", "2c", 0, 0, 0.3412], ["Se", "1a", 0, 0, 0], ["Se", "2d", "1/3", "2/3", 0.4234], ["Se", "2d", "1/3", "2/3", 0.7673]], "relaxed_in": "r²SCAN+rVV10", "starting_structure": "a calculated one from the Open Quantum Materials Database"}, "ground_state": {"method": "r²SCAN+rVV10", "program": "dft", "energy_above_hull_meV_per_atom": 97, "magnetic_order": "none"}, "notes_on_the_results": {"notes": ["Holes, whose edge lies at Γ: 0.49 mₑ in the ab plane and 170 along c, with a harmonic mean of 0.73. Their density-of-states mass, with all bands and valleys, is 0.99 mₑ. At the edge's own wavevector, the next band lies 1.10 eV lower. Among the states within 0.1 eV of the edge, that vertical distance falls to about 0.93 eV.", "Spin–orbit coupling may invert these bands, which would make these masses false."], "on_the_method": {"known_error": "Spin–orbit coupling takes much of this crystal's gap, so these masses can be far off, which our tests don't cover."}}, "run_times": {"this_property": ["r²SCAN+rVV10 single point with band energies (9 atoms, 98 k-points, bands at 27 k-points): 12 s on 4 vCPUs (AMD EPYC).", "r²SCAN+rVV10 single point with band energies, 5 runs (9 atoms, 98 k-points): from 7 s (bands at 54 k-points) to 14 s (bands at 320 k-points) on 16 vCPUs (AMD EPYC), summing to 53 s.", "BoltzTraP2, band interpolation and Boltzmann transport (9 atoms, 3 bands, 217 irreducible k-points): 10 s on 4 vCPUs (AMD EPYC).", "Together these used 16 vCPU-minutes."]}}